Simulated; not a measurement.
{"formula": "NaAgPbBr4", "space_group": "Imma", "property": "spin–orbit splittings at the band edges", "method": {"name": "r²SCAN with spin–orbit coupling", "program": "dft", "known_error": "In our tests on 11 semiconductors with no atom heavier than tellurium, r²SCAN's split-off energies were typically 5% under the measured ones (in Carrier and Wei, arXiv:cond-mat/0403409), while its gaps are usually too narrow, and its spin splittings have had only one test against measurement (Sakano et al., arXiv:1205.3005)."}, "notes": ["The bands, and so the gap, were made self-consistent with spin–orbit coupling, with no atom moved.", "The crystal has an inversion, which with time reversal keeps every level twofold, so no band's spins are split.", "Coordinates of k are in the reciprocal axes of the conventional cell.", "The remaining notes are on the crystal's structure and ground state.", "r²SCAN+rVV10 puts Cu's and Ag's filled d levels too high, so such a compound's gap is typically 1 to 2 eV too narrow, and can close.", "With spin–orbit coupling a gap in r²SCAN+rVV10 is usually too narrow, so it needn't be nearer the real one than the gap without."], "structure": {"cell": {"a": 8.383, "b": 8.813, "c": 11.844}, "sites": [["Na", "4c", 0.25, 0.25, 0.25], ["Ag", "4e", 0, 0.25, 0.6526], ["Pb", "4a", 0, 0, 0], ["Br", "8h", 0, 0.0207, 0.2532], ["Br", "8i", 0.2496, 0.25, -0.0004]], "relaxed_in": "r²SCAN+rVV10", "starting_structure": "a calculated one from the Alexandria database"}, "values": {"r²SCAN_gap_without_the_coupling_eV": 3.1, "r²SCAN_gap_with_the_coupling_eV": 2.67, "valence_top_at": "near k = (0, 0.17, 1)", "conduction_bottom_at": "Γ", "valence_spin_splitting_meV": 0, "valence_spin_splitting_coefficient_α_eV_Å": 0, "conduction_spin_splitting_meV": 0, "conduction_spin_splitting_coefficient_α_eV_Å": 0}, "ground_state": {"method": "r²SCAN+rVV10", "program": "dft", "energy_above_hull_meV_per_atom": 42, "magnetic_order": "none"}, "notes_on_the_results": {"notes": ["Without the coupling, neither edge is a threefold level that lies clear of the other bands, so no split-off energy is given."]}, "run_times": {"this_property": ["r²SCAN single point, 2 runs (14 atoms): 8 s (3×3×3 k-mesh) and 15 s (108 k-points) on 4 vCPUs.", "r²SCAN single point with band energies (14 atoms, 3×3×3 k-mesh, bands at 55 k-points): 7 s on 16 vCPUs (Intel Xeon).", "r²SCAN single point with band energies (14 atoms, 3×3×3 k-mesh, bands at 28 k-points): 30 s on 4 vCPUs (Intel Xeon).", "r²SCAN+SOC single point with band energies (14 atoms, 3×3×3 k-mesh, with a search for the band edges over many further k-points): 14 s on 16 vCPUs (Intel Xeon).", "Together these used 9.1 vCPU-minutes."]}}